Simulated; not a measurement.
{"formula": "Sc3In3ZrSe8", "space_group": "R-3m", "property": "Bader charges", "method": {"name": "r²SCAN+rVV10, with Bader's analysis of the density", "program": "our DFT code", "known_error": "In our tests on over 100 crystals, our DFT code's and VASP's mean charges of an element differed by 0.01 e in the median, and by about 0.3 e at most, in perchlorates, where our DFT code's match a calculation with all the electrons."}, "notes": ["Sites are numbered by element in the order of the structure's list, and are given only where an element's atoms differ by 0.05 e or more.", "A Bader charge is not an oxidation state: in a salt it's usually smaller, and in an alloy it also counts how the atoms share the space.", "Our own script averages the atoms' charges, and gives any maximum of the density on a bond between two like atoms of a non-metal or metalloid to those atoms.", "Electrons between the atoms, as in an electride, count as an atom's unless the density has a maximum there."], "caution": "The crystal's structure or ground state is in some doubt; see the notes after the results.", "structure": {"cell": {"a": 7.719, "c": 22.773}, "sites": [["Sc", "9d", 0.5, 0, 0.5], ["In", "9e", 0.5, 0, 0], ["Zr", "3b", 0, 0, 0.5], ["Se", "6c", 0, 0, 0.2335], ["Se", "18h", 0.1662, 0.8338, 0.568]], "relaxed_in": "r²SCAN+rVV10", "starting_structure": "a calculated one from the Alexandria database"}, "values": {"mean_charges_e": {"Sc": 1.78, "In": 0.69, "Zr": 2.03, "Se": -1.18}, "charges_of_unlike_sites_e": {"Se1": -1.22, "Se2": -1.17}, "mean_basin_volumes_Å3": {"Sc": 10.8, "In": 27.2, "Zr": 13.5, "Se": 32.5}}, "ground_state": {"method": "r²SCAN+rVV10", "program": "our DFT code", "energy_above_hull_meV_per_atom": 26, "magnetic_order": "none"}, "notes_on_the_results": {"notes": ["The remaining notes are on the crystal's structure and ground state.", "The ground state's bands, in r²SCAN+rVV10, touch or overlap only slightly, and that functional can close a real gap."]}, "run_times": {"this_property": ["Our DFT code, r²SCAN+rVV10 single point with Bader charges (15 atoms, 245 k-points): 19 s on 16 vCPUs (AMD EPYC)."]}}